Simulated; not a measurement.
{"title": "Selective deposition: the packing of a layer of butanal on bare Co(0001)", "series": [{"series": "Selective deposition: a layer of butanal on each surface", "what_changes": "the surface"}, {"series": "Selective deposition: a layer of each inhibitor on bare Co(0001)", "what_changes": "the inhibitor"}], "layer": "a layer of C₄H₇O from butanal, held by C–Co and O–Co bonds", "equation": "butanal → C₄H₇O* + ½ H₂", "notation": "A star marks what is bound to the surface.", "method": {"slab": "The slab was cut from the bulk crystal, with 4 atomic layers. The lowest 2 are held at the bulk's places. Its pattern was then repeated in a wider cell. For this record DFT relaxed all but the 56 held atoms of the slab's 112 (Co₁₁₂), in a periodic cell of 13.03 by 13.03 Å at 120° (1.47 nm²) that is 25 Å high.", "dft": "Plane-wave PAW DFT, with a cutoff of 540 eV (around which the plane waves fade out), a 2×2 mesh of k-points shifted from Γ by 0.5 and 0.5 of a step, Gaussian smearing of 0.2 eV and a dipole correction. Each gas is one molecule in a box, at the same cutoff. Structures were converged on r²SCAN+rVV10's own forces, nearly always to 0.04 eV/Å, and to 0.1 unless a doubt says otherwise, by our optimiser, in which a learned potential only chooses the next point. Each energy is then a single point with a search for lower electronic states, magnetic ones included. That search keeps the slab's magnetic order.", "form": "Its form is the product of a first reaction on the clean face: scission of one of its C–H bonds. Our rule on r²SCAN+rVV10's rates picked it as the likeliest to last, of the forms that were calculated. The hydrogen that it leaves on the face is taken to go as H₂, with no barrier calculated. The fragment may well go on to lose more, which this layer leaves out.", "search": "Molecules were added one at a time, from 981 starts in all, which the potential PET-MAD (PET-MAD-S 1.6, learned from r²SCAN without spin), with D3(BJ) added, relaxed and ranked. The molecules could change their sites, and evenly spaced starts were tried too. The best were also annealed from 450 K with a second learned potential. At each listed coverage DFT took a few steps from the best few of each search, and relaxed the lowest. A lower packing may exist.", "lower_forms": "In r²SCAN+rVV10, the search for a precursor's reactions on this layer found the cell with 8 molecules 0.10 eV lower and the layer with a hole 0.40 eV lower. In r²SCAN+rVV10, the search for a molecule's loss from this layer found the cell with 9 molecules 0.10 eV lower. DFT relaxed each such form, in which molecules or protons have moved. The energies below are the lowest forms', but the structures, their other properties and the run times are the first search's. RPBE wasn't run on all those forms, so some energies lack it.", "warnings": "The optimiser's points go through the program's interface for dynamics, which can warn of a trajectory's energy whenever the search jumps to an unrelated structure. A real change of electronic state at a given structure shows against its single point, and is then listed as a doubt."}, "known_errors": ["This method's transition states missed our check against measurements: r²SCAN+rVV10 put 18 of 19, mostly of small molecules on silicon and metals, lower against the gas than experiments do, and was off by 0.38 eV on average (76% of their mean size, or 3.7 decades in a rate at 250 °C), and rev-vdW-DF2 by 0.30 eV (59%). A second check judged r²SCAN+rVV10's mean errors by pass marks that we fixed beforehand. Its measurements are mostly of small molecules, and its desorptions mostly of weakly bound ones, near 200 K. The 55 free-energy barriers to desorption from metals were 22% off, mostly too high, which passes, but is no better than guessing one value for all (rev-vdW-DF2 was 30% off, mostly too low, and misses). Without Au and Ag r²SCAN+rVV10's error is 32%, which would miss. The 31 on bare oxides and graphite were 18% off, which passes (rev-vdW-DF2 was 29% off, and misses). The 20 prefactors of desorption were 1.5 decades off, mostly too high, which only just passes, but is no better than guessing one value for all. The 16 free-energy barriers to a first reaction on metals were 26% off, mostly too low, which misses (rev-vdW-DF2 was 26% off, mostly too low, and misses). The 14 free-energy barriers to a layer's decomposition on metals were 51% off, mostly too high, which misses, and is no better than guessing one value for all (rev-vdW-DF2 was 50% off, and misses). The worst was four times too high, in a perfect layer that left its fragments no free site, and 3 more layers gave no value. The 10 chances that a precursor reacts at a collision were 4.2 decades off, too high in 8, which misses, and is no better than guessing one value for all (rev-vdW-DF2 was 4.0 decades off, too high in 8, and misses). About half of those references are our estimates from the dose that saturates a face, whereas the calculation is for its best site. The 12 chances that H₂ or CH₄ reacts at a collision with a metal were 1.6 decades off, too high in 12, which passes (rev-vdW-DF2 was 1.0 decades off, too high in 10, and passes). The 43 full layers' densities were 27% off, which misses. On metals the outcome was right for 42 of 43 molecules that react on heating, and 18 of 27 that leave whole, which misses. Another 5 of its slowest cases hadn't ended. No rate was checked for a precursor of Mo, Ru or Hf, on a native oxide, or for any precursor on a layer.", "Of 30 random early layers that were searched again, twice as hard and from another seed, 28 (nine on conductors) were compared in r²SCAN+rVV10, as the other two had since been given another form. The full layer's count changed in 10 (36%), by one molecule in seven and by two in three, so its density is rough. At the same coverage the mean energy of adding moved by 0.05 eV on average (4% of its mean size), either way. The first molecule's moved by over 0.1 eV in five, and by 0.69 eV (32%) at most.", "Every molecule takes one form, that of the first on the clean face, and counts only if it lies about as close to the face as that. Later reactions, such as further bonds to the face or cross-links, are left out, as are the barriers to adding each molecule. The cell holds a whole number of molecules, so the density comes in steps of 0.68 per nm². A real layer has disorder and gaps that so small a cell can't show.", "Energies are electronic ones, extrapolated to no smearing, with no zero-point, thermal or entropy terms and no spin–orbit coupling. They hold for this slab and coverage, and the slab's size wasn't varied for this case.", "These are calculated steps on ideal slabs, and no forecast of whether or where a film grows, even where the methods agree. A rule that we built on such steps called 22 of 50 published cases of selective deposition rightly (44%), where always saying “no selectivity” gets 25."], "coverages": {"about": "An energy of adding is the equation's, for each molecule that was added since the row before, and is negative where that is favourable. Heights are those of each molecule's top atom above the clean face's four highest heavy atoms. The hidden share and the widest opening (a circle's diameter) are of the molecules' van der Waals spheres, seen from straight above. The spacing is the mean distance to the nearest molecule's foot. Charges are Bader's, for each molecule's largest fragment. All but the energies are r²SCAN+rVV10's.", "in_order": [{"molecules": 0, "per_nm2": 0.0, "dipole_e_Å": 0.04, "cell's_moment_muB": 200.0, "work_function_eV": 5.09}, {"molecules": 1, "per_nm2": 0.7, "energy_of_adding_eV": {"r²SCAN+rVV10": -1.0, "rev-vdW-DF2": -0.88, "optB88-vdW": -0.9, "RPBE": 0.22}, "bonds_to_the_face": {"C–Co": {"for_each_molecule": 2.0, "mean_Å": 2.07}, "O–Co": {"for_each_molecule": 2.0, "mean_Å": 2.07}}, "heights_Å": [5.3], "spacing_Å": 13.0, "hidden_share": 0.19, "widest_opening_Å": 8.9, "charge_e": -0.57, "dipole_e_Å": 0.43, "cell's_moment_muB": 199.6, "work_function_eV": 4.62}, {"molecules": 2, "per_nm2": 1.4, "bonds_to_the_face": {"C–Co": {"for_each_molecule": 2.0, "mean_Å": 2.03}, "O–Co": {"for_each_molecule": 2.0, "mean_Å": 2.06}}, "heights_Å": [4.4, 4.5], "spacing_Å": 6.5, "hidden_share": 0.37, "widest_opening_Å": 7.3, "charge_e": -0.63, "dipole_e_Å": 0.66, "cell's_moment_muB": 199.2, "work_function_eV": 4.34}, {"molecules": 3, "per_nm2": 2.0, "bonds_to_the_face": {"C–Co": {"for_each_molecule": 2.3, "mean_Å": 2.03}, "O–Co": {"for_each_molecule": 2.0, "mean_Å": 2.06}}, "heights_Å": [4.5, 4.9, 5.6], "spacing_Å": 4.6, "hidden_share": 0.52, "widest_opening_Å": 5.6, "charge_e": -0.7, "dipole_e_Å": 0.87, "cell's_moment_muB": 199.7, "work_function_eV": 4.09}, {"molecules": 4, "per_nm2": 2.7, "bonds_to_the_face": {"C–Co": {"for_each_molecule": 2.2, "mean_Å": 2.05}, "O–Co": {"for_each_molecule": 2.0, "mean_Å": 2.06}}, "heights_Å": [4.4, 4.4, 4.8, 4.9], "spacing_Å": 5.0, "hidden_share": 0.72, "widest_opening_Å": 2.3, "charge_e": -0.68, "dipole_e_Å": 1.07, "cell's_moment_muB": 199.3, "work_function_eV": 3.84}, {"molecules": 5, "per_nm2": 3.4, "bonds_to_the_face": {"C–Co": {"for_each_molecule": 1.8, "mean_Å": 2.0}, "O–Co": {"for_each_molecule": 2.0, "mean_Å": 2.07}}, "heights_Å": [5.0, 5.1, 5.3, 5.5, 5.5], "spacing_Å": 4.0, "hidden_share": 0.83, "widest_opening_Å": 2.3, "charge_e": -0.65, "dipole_e_Å": 1.16, "cell's_moment_muB": 198.8, "work_function_eV": 3.74}, {"molecules": 6, "per_nm2": 4.1, "bonds_to_the_face": {"C–Co": {"for_each_molecule": 2.0, "mean_Å": 2.0}, "O–Co": {"for_each_molecule": 2.0, "mean_Å": 2.06}}, "heights_Å": [5.1, 5.5, 5.5, 5.7, 5.8, 5.9], "spacing_Å": 4.2, "hidden_share": 0.86, "widest_opening_Å": 1.7, "charge_e": -0.68, "dipole_e_Å": 1.16, "cell's_moment_muB": 198.3, "work_function_eV": 3.73}, {"molecules": 7, "per_nm2": 4.8, "bonds_to_the_face": {"C–Co": {"for_each_molecule": 2.0, "mean_Å": 2.02}, "O–Co": {"for_each_molecule": 2.0, "mean_Å": 2.08}}, "heights_Å": [5.4, 5.4, 5.5, 5.9, 6.1, 6.2, 6.2], "spacing_Å": 4.1, "hidden_share": 0.96, "widest_opening_Å": 0.6, "charge_e": -0.66, "dipole_e_Å": 1.23, "cell's_moment_muB": 198.6, "work_function_eV": 3.65}, {"molecules": 8, "per_nm2": 5.4, "energy_of_adding": "In r²SCAN+rVV10 it's -0.49 eV between the first search's packings, and -0.60 between the lowest forms found. What lowered one of the two cells may lower the other too, so it probably lies between those.", "bonds_to_the_face": {"C–Co": {"for_each_molecule": 1.9, "mean_Å": 2.04}, "O–Co": {"for_each_molecule": 1.8, "mean_Å": 2.1}}, "heights_Å": [5.7, 5.9, 6.2, 6.2, 6.2, 6.3, 6.3, 6.5], "spacing_Å": 3.9, "hidden_share": 0.99, "widest_opening_Å": 0.4, "charge_e": -0.61, "dipole_e_Å": 1.3, "cell's_moment_muB": 198.2, "work_function_eV": 3.55}, {"molecules": 9, "per_nm2": 6.1, "is": "the full layer", "bonds_to_the_face": {"C–Co": {"for_each_molecule": 1.8, "mean_Å": 2.03}, "O–Co": {"for_each_molecule": 1.7, "mean_Å": 2.11}}, "heights_Å": [6.0, 6.0, 6.1, 6.1, 6.2, 6.2, 6.2, 6.2, 6.3], "spacing_Å": 3.7, "hidden_share": 1.0, "widest_opening_Å": 0.0, "charge_e": -0.59, "dipole_e_Å": 1.33, "cell's_moment_muB": 197.9, "work_function_eV": 3.51}, {"molecules": 10, "per_nm2": 6.8, "is": "one more than the full layer", "bonds_to_the_face": {"C–Co": {"for_each_molecule": 1.4, "mean_Å": 1.96}, "O–Co": {"for_each_molecule": 1.8, "mean_Å": 2.09}}, "heights_Å": [5.9, 6.2, 6.3, 6.3, 6.3, 6.4, 6.4, 6.4, 6.4, 6.5], "spacing_Å": 3.1, "hidden_share": 1.0, "widest_opening_Å": 0.2, "charge_e": -0.6, "dipole_e_Å": 1.41, "cell's_moment_muB": 198.3, "work_function_eV": 3.42}]}, "full_layer": {"criterion": "By our own criterion the layer is full once further molecules would each gain over 0.6 eV less than the first, on average. That is, roughly and within bounds of our own, how much more weakly a molecule could bind and still be taken up and stay at 200 °C.", "molecules": 9, "per_nm2": 6.1, "count_by_each_method_among_the_listed_coverages": {"r²SCAN+rVV10": 9, "rev-vdW-DF2": 9, "optB88-vdW": 9}}, "values": [{"quantity": "the energy of adding the first molecule", "eV": {"r²SCAN+rVV10": -1.0, "rev-vdW-DF2": -0.88, "optB88-vdW": -0.9, "RPBE": 0.22}}, {"quantity": "the mean energy of adding a molecule, up to the full layer", "eV": {"r²SCAN+rVV10": -0.9, "rev-vdW-DF2": -0.77, "optB88-vdW": -0.88, "RPBE": 0.72}}], "notes": ["On a 3×3 mesh of k-points, r²SCAN+rVV10 moves the first molecule's energy by +0.00 eV (0%).", "On a 3×3 mesh of k-points, r²SCAN+rVV10 moves the full layer's mean energy by -0.01 eV (1%)."], "structure": {"about": "The full layer as r²SCAN+rVV10 relaxed it, in Å, without the hydrogens on carbon. The vacuum lies along +z.", "cell_in_the_plane": [[13.03, 0.0], [-6.52, 11.29]], "molecules": ["C 1.19 8.10 17.34; C 1.04 7.13 16.18; C 0.38 7.80 14.98; C 0.28 6.98 13.72; O 0.49 5.71 13.83", "C -0.89 11.89 17.41; C -1.05 10.96 16.22; C -1.59 11.70 15.00; C -1.74 10.84 13.77; O -2.08 9.64 13.97", "C 3.58 4.25 17.39; C 3.50 3.44 16.10; C 2.92 4.28 14.96; C 2.84 3.58 13.63; O 2.21 2.42 13.68", "C 7.18 5.56 17.37; C 7.03 4.61 16.19; C 6.38 5.30 15.00; C 6.18 4.45 13.77; O 6.14 3.20 13.95", "C 4.95 9.07 17.24; C 4.79 8.24 15.97; C 4.13 9.06 14.86; C 3.89 8.34 13.56; O 3.13 7.27 13.66", "C 2.80 12.99 17.16; C 2.63 12.02 15.99; C 2.05 12.72 14.77; C 1.68 11.86 13.58; O 1.56 10.57 13.78", "C 12.95 3.07 17.39; C 12.81 2.13 16.20; C 12.23 2.84 14.99; C 12.01 1.97 13.78; O 11.76 0.76 13.99", "C 10.78 6.63 17.28; C 10.67 5.82 16.00; C 9.98 6.61 14.90; C 9.84 5.90 13.58; O 9.15 4.77 13.64", "C 8.51 10.56 17.24; C 8.37 9.60 16.07; C 7.79 10.29 14.84; C 7.54 9.43 13.63; O 7.55 8.15 13.80"], "atoms_of_the_face_that_they_are_bonded_to": "Co -4.22 8.33 12.03; Co 10.34 4.25 12.05; Co -2.33 6.67 12.07; Co -1.88 9.10 12.00; Co -0.93 2.64 12.04; Co -0.43 5.06 12.03; Co -0.05 7.56 11.99; Co 6.97 9.98 11.95; Co 1.40 3.47 12.03; Co 1.85 5.89 12.15; Co 2.32 8.33 11.99; Co 3.32 1.84 12.05; Co 3.73 4.24 12.08; Co 4.27 6.66 12.01; Co 4.67 9.10 12.04; Co 5.13 0.24 12.06; Co 5.63 2.65 12.02; Co 6.03 5.10 12.03; Co 6.54 7.50 12.06; Co 0.48 9.93 12.05; Co 7.45 1.11 11.95; Co 8.38 5.91 12.02; Co 2.79 10.75 12.07; Co 11.63 0.22 12.01"}, "run_times": ["search for a layer's packing with the learned potential PET-MAD and D3(BJ), 10 runs (124 to 232 atoms): 404 to 2,075 s each on 32 vCPUs (AMD EPYC).", "r²SCAN+rVV10 relaxation, with the learned potential PET-OMat choosing the steps, 2 runs (112 atoms): 414 to 1,983 s each on 32 vCPUs (AMD EPYC, Intel Xeon).", "r²SCAN+rVV10 single point, with a search for lower electronic states, 13 runs (112 to 232 atoms): 383 to 2,048 s each on 32 vCPUs (AMD EPYC, Intel Xeon).", "anneals by molecular dynamics, and relaxations with a learned potential, and not DFT, 10 runs (124 to 232 atoms): 128 to 263 s each on one shared H100.", "r²SCAN+rVV10 start of a relaxation, with the learned potential PET-MAD choosing the steps, 50 runs (124 to 232 atoms): 740 to 6,906 s each on 32 vCPUs (AMD EPYC, Intel Xeon).", "r²SCAN+rVV10 relaxation, with the learned potential PET-MAD choosing the steps, 3 runs (160 to 220 atoms): 937 to 1,709 s each on 32 vCPUs (AMD EPYC, Intel Xeon).", "r²SCAN+rVV10 relaxation of a molecule in the DFT code, with the learned potential PET-MAD choosing the steps, 2 runs (2 to 13 atoms): 11 to 26 s each on 8 vCPUs (AMD EPYC).", "r²SCAN+rVV10 single point of a molecule in the DFT code, with a search for lower electronic states, 2 runs (2 to 13 atoms): 20 to 25 s each on 8 vCPUs (AMD EPYC).", "search for a layer's weakest molecule with the learned potential PET-MAD and D3(BJ) (220 atoms): 236 s on 16 vCPUs (AMD EPYC).", "rev-vdW-DF2 single point, with a search for lower electronic states, 12 runs (112 to 232 atoms): 230 to 1,041 s each on 32 vCPUs (AMD EPYC, Intel Xeon).", "optB88-vdW single point, with a search for lower electronic states, 12 runs (112 to 232 atoms): 213 to 1,033 s each on 32 vCPUs (AMD EPYC, Intel Xeon).", "RPBE single point, with a search for lower electronic states, 12 runs (112 to 232 atoms): 217 to 638 s each on 32 vCPUs (AMD EPYC, Intel Xeon).", "rev-vdW-DF2 single point of a molecule in the DFT code, with a search for lower electronic states, 2 runs (2 to 13 atoms): 18 to 36 s each on 8 vCPUs (AMD EPYC).", "optB88-vdW single point of a molecule in the DFT code, with a search for lower electronic states, 2 runs (2 to 13 atoms): 16 to 39 s each on 8 vCPUs (AMD EPYC).", "RPBE single point of a molecule in the DFT code, with a search for lower electronic states, 2 runs (2 to 13 atoms): 9 to 20 s each on 8 vCPUs (AMD EPYC).", "r²SCAN+rVV10 single point, with a search for lower electronic states, 3 runs (112 to 220 atoms): 1,218 to 1,659 s each on 60 vCPUs (Intel Xeon)."]}